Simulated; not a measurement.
{"formula": "Na3Dy3SnSe8", "space_group": "R-3m", "property": "effective masses", "method": {"name": "r²SCAN+rVV10 without spin–orbit coupling or phonons, as the bare bands' conductivity masses, averaged over each edge's carriers at 300 K", "program": "Our DFT code and BoltzTraP2 26.3.1"}, "notes": ["A carrier's mass is the harmonic mean over directions.", "The distance to the next band is the least at one k-point, among the states within 0.1 eV of the edge.", "Spin–orbit coupling on its heavy atoms can change the masses markedly.", "Real 4f levels, which are left out, can lie within the gap, and then take the place of a band edge.", "Spin–orbit coupling splits a degenerate valence top, and can make the holes' density-of-states mass lighter.", "The remaining notes are on the crystal's structure and ground state.", "Dy is calculated as trivalent, with its 4f electrons held in the core, so their moment and levels are left out. Its PAW file is pslibrary's, regenerated with an added f projector that was set by agreement with VASP."], "caution": "Some of these results are doubtful; see the notes after them.", "structure": {"cell": {"a": 8.115, "c": 20.731}, "sites": [["Na", "9d", 0.5, 0, 0.5], ["Dy", "9e", 0.5, 0, 0], ["Sn", "3a", 0, 0, 0], ["Se", "6c", 0, 0, 0.2561], ["Se", "18h", 0.1599, 0.8401, 0.0759]], "relaxed_in": "r²SCAN+rVV10", "starting_structure": "a calculated one from the Alexandria database"}, "values": {"electron_mass_mₑ": 0.25, "electron_masses_by_direction_mₑ": {"in the ab plane": 0.19, "along c": 0.62}, "electron_density_of_states_mass_mₑ": 0.26, "effective_density_of_conduction_states_at_300_K_per_cm3": 3.3e+18, "conduction_bottom_at": "Γ", "distance_to_the_next_conduction_band_eV": 2.05, "hole_mass_mₑ": 0.78, "hole_masses_by_direction_mₑ": {"in the ab plane": 0.55, "along c": 4.9}, "hole_density_of_states_mass_mₑ": 1.7, "effective_density_of_valence_states_at_300_K_per_cm3": 5.6e+19, "valence_top_at": "Γ", "distance_to_the_next_valence_band_eV": 0.0}, "ground_state": {"method": "r²SCAN+rVV10", "program": "our DFT code", "energy_above_hull_meV_per_atom": 34, "magnetic_order_without_4f_moments": "none"}, "notes_on_the_results": {"notes": ["Two bands meet at the valence top, to within 5 meV.", "The gap of these bands, 0.38 eV, is well under HSE06's, 0.83, so a light band's mass is probably too light.", "The remaining notes are on the crystal's structure and ground state.", "A further run in VASP shows that spin–orbit coupling may open, close or invert a gap in the ground state.", "In r²SCAN+rVV10, a gap as narrow as this crystal's is often half the real one, or less."], "on_the_method": {"known_error": "These bands' gap is far from HSE06's, which our tests don't cover, and a light band's mass can then be off by a factor of two or more."}}, "run_times": {"this_property": ["Our DFT code, r²SCAN+rVV10 single point with band energies, 6 runs (15 atoms, 4×4×4 k-mesh): from 13 s (bands at 19 k-points) to 42 s (bands at 320 k-points) on 16 vCPUs (Intel Xeon), summing to 2.7 min.", "BoltzTraP2, band interpolation and Boltzmann transport (15 atoms, 5 bands, 503 irreducible k-points): 8 s on 4 vCPUs (AMD EPYC).", "Together these used 44 vCPU-minutes."]}}